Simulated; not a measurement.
{"material": "amorphous SiO₂/largely crystalline HfO₂ with an oxide layer of 75% Sr and 25% Mo", "family": "dipole layers between amorphous silica and largely crystalline hafnia", "design": {"dopant": "Sr", "codopant": "Mo", "share": 25}, "added_cations_1e14_per_cm2": {"Mo": 1.81, "Sr": 5.44}, "method": "Learned potentials made this structure. NEP89 quenched the two films, and PET-MAD relaxed them, and then, with every mass set to 25 u, melted the middle of the stack at 5000 K, held it at 3200 K for 4.5 ps, cooled it to 1400 K in 9 ps and then to 100 K, and relaxed it. r²SCAN at 500 eV (PAW, Γ point, dipole correction) then relaxed it for up to 12 steps, towards 0.12 eV/Å. Atoms tagged 0 stayed where the potentials put them, and those tagged 2 moved as one body. The undoped stacks' and crystalline oxides' values were calculated beforehand in the DFT code, with the same PAW files. A threshold shift is the vacuum step of a blank, which is the same stack with a layer of HfO₂, less this stack's.", "check_against_measurements": "This method missed its check: for six elements, differences between mean shifts were 0.32 V off, where 0.25 was allowed and predicting no change gives 0.44. That supports a large change's direction, and not its size. The other quantities are unchecked. No measured shift was compared for Mo. Measured with Sr alone, in other stacks: the most negative of five caps of unknown dose (Kirsch et al., Applied Physics Letters, 2008), whose shifts were 0.25 to 0.6 V in size (Sivasubramani et al., VLSI Symposium 2007).", "limits": "There is no silicon channel, gate metal or fixed charge, and the layer was put at the interface by hand. The potentials have no explicit long-range electrostatics. PET-MAD's energies favour large dipoles more than r²SCAN's do, so it probably exaggerates differences between layers. The slab's free faces can set its gap. The melt's height is fixed by an assumed volume for each oxide, which the added thickness mostly repeats.", "note": "This is one small glass. Its step scatters from glass to glass by 0.6 to 1.2 V, depending on the layer, so only the mean of many is a prediction. A state's shares are as the DFT code divides it among the atoms, and another division would give other shares.", "zero_of_the_shifts": "The blank only adds HfO₂ to HfO₂, which should shift nothing, yet its vacuum step lies 0.26 ± 0.05 V from that of the stack with no layer, for an unknown cause. So the zero of these shifts is unsure by about that much, and those from the blank were mostly more negative than the measured ones.", "threshold_shift_of_all_cells_V": {"mean": -0.851, "standard_error": 0.081, "cells": 127, "mean_from_the_stack_with_no_layer": -0.588}, "r2SCAN": {"vacuum_step_hafnia_less_silica_eV": -0.35, "slab_gap_eV": 2.794, "highest_filled_state_shares": {"O": 0.95, "Si": 0.0, "Hf": 0.05, "Sr": 0.0, "Mo": 0.0}, "lowest_empty_state_shares": {"O": 0.42, "Si": 0.01, "Hf": 0.0, "Sr": 0.02, "Mo": 0.55}, "threshold_shift_V": -0.384, "largest_force_left_eV_per_angstrom": 0.117, "dopants": {"Mo": {"effective_coordination_number": 4.01, "oxygen_bond_angstrom": 1.788, "share_of_its_oxygens_on_Si": 0.11, "share_of_its_oxygens_on_Hf": 0.44}, "Sr": {"effective_coordination_number": 5.31, "oxygen_bond_angstrom": 2.523, "share_of_its_oxygens_on_Si": 0.42, "share_of_its_oxygens_on_Hf": 0.54}}, "Si_O_Si_bridges": 42, "oxygens_on_one_Si": 12, "O_O_bonds": 0}, "structure_from_the_learned_potentials": {"cell_angstrom": [10.5, 10.5, 30.0], "elements": "O O Si O O O O O O O Si O O O Si Si O O Si Si O O Si Si O O Si O Si Si O Si Si Si Si Si O Si Si O Si O Si O O O O O Si O O O O O O Si O O O O O O O Si O O Si O O O O O O Hf Hf Hf O O O Hf O O O O O Hf O O O Hf Hf Hf O O O Hf O O O O O Hf O O O O O O O Hf O O O O Hf O Hf O O Hf Hf O O O Hf O O O O O Hf O Hf Hf Hf Hf O Hf O O O Hf O Hf Sr O O O Mo Sr O Sr O Sr O Sr Sr O O O O O O Mo", "tags": "10100010110100101111011010000011100011111111101011110000100000100001011122112221211122111112122221211212212122121111121221112222222111121112222111111111111111111111", "positions_angstrom": [[8.395, 8.82, 10.201], [10.096, 2.97, 6.309], [1.072, 9.627, 11.468], [10.276, 7.886, 8.432], [8.275, 9.634, 7.788], [0.673, 5.413, 7.55], [8.222, 4.489, 10.721], [6.567, 9.819, 5.644], [1.135, 6.374, 10.003], [1.632, 0.422, 12.268], [7.968, 6.648, 6.658], [5.592, 3.969, 11.018], [10.433, 0.871, 7.853], [6.603, 4.826, 8.65], [6.314, 7.272, 12.388], [10.237, 1.318, 6.298], [2.074, 5.536, 12.314], [9.571, 0.977, 13.638], [8.671, 1.604, 12.443], [1.578, 5.085, 10.831], [8.426, 7.992, 5.802], [3.418, 2.238, 11.431], [3.193, 0.892, 12.353], [3.906, 7.888, 8.208], [2.221, 8.47, 11.623], [9.047, 0.356, 5.674], [1.273, 0.52, 8.684], [5.052, 3.951, 6.828], [8.095, 9.594, 6.176], [8.754, 8.41, 8.74], [6.626, 6.355, 11.102], [3.808, 8.71, 11.279], [3.136, 2.7, 9.908], [2.573, 0.771, 6.144], [4.541, 2.48, 7.279], [5.128, 10.182, 6.309], [3.764, 1.3, 13.756], [6.578, 1.61, 16.887], [8.516, 9.318, 11.701], [7.565, 8.317, 12.524], [6.647, 4.88, 10.315], [4.812, 7.854, 12.223], [7.572, 7.351, 15.049], [2.663, 4.255, 9.996], [6.933, 6.999, 16.526], [2.347, 10.496, 7.58], [4.098, 10.268, 11.579], [4.578, 6.407, 8.059], [9.474, 3.556, 10.312], [0.216, 4.247, 11.149], [6.444, 6.661, 13.925], [9.4, 2.11, 11.033], [7.896, 7.128, 8.227], [5.435, 1.147, 6.991], [3.135, 2.264, 6.483], [9.962, 4.317, 7.271], [7.868, 0.281, 11.897], [4.354, 2.448, 8.885], [2.32, 7.533, 7.969], [6.473, 6.124, 6.3], [8.878, 5.3, 6.548], [1.109, 0.936, 5.463], [4.104, 8.405, 9.725], [0.96, 6.769, 8.444], [9.624, 3.639, 8.718], [4.681, 8.892, 7.194], [5.628, 5.337, 7.451], [1.84, 1.874, 9.373], [3.78, 10.468, 5.385], [10.114, 9.197, 12.057], [8.11, 1.052, 16.562], [0.947, 9.976, 9.877], [5.769, 5.687, 22.605], [7.024, 2.185, 24.186], [6.05, 5.613, 20.529], [5.892, 2.203, 20.399], [8.492, 5.689, 22.791], [5.77, 2.186, 22.604], [5.732, 0.436, 24.561], [9.312, 0.03, 15.351], [5.73, 7.442, 24.56], [9.691, 0.405, 20.947], [1.679, 0.747, 20.456], [2.977, 3.955, 17.229], [0.477, 3.938, 24.552], [9.608, 7.437, 23.079], [4.838, 9.29, 18.935], [6.976, 3.887, 20.328], [4.503, 3.944, 20.973], [3.336, 0.284, 19.494], [8.498, 0.456, 19.064], [7.026, 9.184, 24.186], [7.355, 9.248, 18.46], [3.244, 2.188, 22.8], [5.772, 9.182, 22.602], [9.607, 3.937, 23.078], [0.478, 0.437, 24.553], [7.549, 9.004, 15.272], [8.494, 9.186, 22.792], [2.356, 6.557, 15.027], [0.446, 0.788, 16.176], [4.356, 7.44, 23.09], [10.045, 9.599, 18.751], [8.174, 7.435, 24.609], [2.919, 3.937, 24.612], [4.632, 7.455, 20.866], [5.731, 3.94, 24.561], [9.705, 2.04, 18.83], [8.171, 3.937, 24.605], [1.769, 9.186, 24.186], [7.124, 0.388, 20.574], [0.477, 7.437, 24.553], [10.291, 8.868, 15.948], [4.211, 2.157, 19.098], [3.539, 7.474, 18.955], [5.565, 0.33, 16.592], [0.256, 2.227, 20.498], [0.52, 5.681, 22.596], [7.164, 7.275, 20.304], [1.77, 5.685, 24.185], [7.026, 5.687, 24.186], [4.846, 5.604, 18.86], [4.634, 0.416, 21.03], [2.476, 0.258, 17.66], [9.607, 0.438, 23.08], [3.242, 9.19, 22.8], [2.918, 0.438, 24.615], [3.243, 5.689, 22.799], [0.517, 2.185, 22.598], [8.173, 0.436, 24.608], [4.358, 0.438, 23.091], [1.504, 3.541, 19.659], [5.971, 8.892, 17.058], [0.555, 9.315, 20.451], [6.168, 9.016, 20.483], [4.358, 3.94, 23.089], [10.16, 5.441, 18.503], [3.358, 4.104, 19.159], [9.85, 3.979, 21.032], [0.519, 9.182, 22.598], [8.49, 2.186, 22.792], [1.771, 2.187, 24.184], [2.916, 7.437, 24.613], [0.433, 5.545, 20.251], [9.138, 4.871, 13.27], [6.809, 1.766, 18.505], [4.442, 7.626, 17.123], [0.804, 4.233, 14.644], [2.247, 5.134, 14.132], [5.067, 5.318, 16.373], [2.354, 5.957, 19.646], [0.418, 3.482, 17.249], [2.444, 8.903, 19.957], [9.177, 7.467, 17.837], [5.967, 2.867, 16.1], [5.46, 2.94, 13.088], [3.559, 1.784, 16.055], [7.847, 2.815, 13.068], [1.832, 8.11, 17.618], [3.768, 4.268, 14.4], [8.932, 6.582, 14.814], [10.25, 7.443, 20.753], [2.512, 9.481, 15.256], [1.464, 9.534, 16.582]]}, "structure_after_r2SCAN": {"cell_angstrom": [10.5, 10.5, 30.0], "elements": "O O Si O O O O O O O Si O O O Si Si O O Si Si O O Si Si O O Si O Si Si O Si Si Si Si Si O Si Si O Si O Si O O O O O Si O O O O O O Si O O O O O O O Si O O Si O O O O O O Hf Hf Hf O O O Hf O O O O O Hf O O O Hf Hf Hf O O O Hf O O O O O Hf O O O O O O O Hf O O O O Hf O Hf O O Hf Hf O O O Hf O O O O O Hf O Hf Hf Hf Hf O Hf O O O Hf O Hf Sr O O O Mo Sr O Sr O Sr O Sr Sr O O O O O O Mo", "tags": "10100010110100101111011010000011100011111111101011110000100000100001011122112221211122111112122221211212212122121111121221112222222111121112222111111111111111111111", "positions_angstrom": [[8.389, 8.852, 10.185], [10.096, 2.97, 6.309], [1.092, 9.61, 11.457], [10.276, 7.886, 8.432], [8.275, 9.634, 7.788], [0.673, 5.413, 7.55], [8.25, 4.504, 10.712], [6.567, 9.819, 5.644], [1.128, 6.366, 10.0], [1.645, 0.411, 12.246], [7.968, 6.648, 6.658], [5.647, 3.917, 11.032], [10.433, 0.871, 7.853], [6.603, 4.826, 8.65], [6.33, 7.26, 12.371], [10.237, 1.318, 6.298], [2.127, 5.517, 12.285], [9.669, 0.946, 13.577], [8.731, 1.587, 12.428], [1.592, 5.075, 10.817], [8.426, 7.992, 5.802], [3.405, 2.246, 11.426], [3.204, 0.884, 12.328], [3.906, 7.888, 8.208], [2.244, 8.458, 11.614], [9.047, 0.356, 5.674], [1.273, 0.52, 8.684], [5.052, 3.951, 6.828], [8.095, 9.594, 6.176], [8.754, 8.41, 8.74], [6.606, 6.344, 11.075], [3.827, 8.711, 11.268], [3.132, 2.701, 9.903], [2.573, 0.771, 6.144], [4.541, 2.48, 7.279], [5.128, 10.182, 6.309], [3.802, 1.248, 13.728], [6.605, 1.588, 16.802], [8.531, 9.312, 11.695], [7.6, 8.279, 12.494], [6.664, 4.862, 10.317], [4.84, 7.874, 12.214], [7.596, 7.33, 15.022], [2.673, 4.259, 9.962], [6.951, 6.979, 16.494], [2.347, 10.496, 7.58], [4.098, 10.28, 11.514], [4.578, 6.407, 8.059], [9.484, 3.547, 10.308], [0.243, 4.221, 11.135], [6.459, 6.643, 13.9], [9.406, 2.088, 10.993], [7.896, 7.128, 8.227], [5.435, 1.147, 6.991], [3.135, 2.264, 6.483], [9.962, 4.317, 7.271], [7.882, 0.273, 11.92], [4.354, 2.448, 8.885], [2.32, 7.533, 7.969], [6.473, 6.124, 6.3], [8.878, 5.3, 6.548], [1.109, 0.936, 5.463], [4.118, 8.396, 9.717], [0.96, 6.769, 8.444], [9.624, 3.639, 8.718], [4.681, 8.892, 7.194], [5.628, 5.337, 7.451], [1.836, 1.879, 9.361], [3.78, 10.468, 5.385], [10.131, 9.162, 12.029], [8.137, 1.064, 16.453], [0.962, 9.965, 9.866], [5.776, 5.649, 22.513], [7.031, 2.147, 24.094], [6.039, 5.587, 20.438], [5.897, 2.176, 20.308], [8.499, 5.651, 22.699], [5.777, 2.148, 22.512], [5.739, 0.398, 24.469], [9.366, 0.023, 15.301], [5.737, 7.404, 24.468], [9.695, 0.368, 20.85], [1.684, 0.707, 20.348], [2.983, 3.934, 17.129], [0.484, 3.9, 24.461], [9.616, 7.399, 22.987], [4.853, 9.257, 18.849], [6.965, 3.862, 20.235], [4.496, 3.906, 20.874], [3.346, 0.243, 19.411], [8.514, 0.426, 19.003], [7.033, 9.146, 24.094], [7.369, 9.24, 18.387], [3.252, 2.15, 22.708], [5.78, 9.144, 22.511], [9.614, 3.899, 22.986], [0.485, 0.399, 24.461], [7.577, 8.98, 15.216], [8.501, 9.148, 22.7], [2.509, 6.487, 14.994], [0.496, 0.756, 16.105], [4.363, 7.402, 22.999], [10.074, 9.58, 18.655], [8.181, 7.397, 24.517], [2.926, 3.899, 24.521], [4.636, 7.42, 20.772], [5.738, 3.902, 24.469], [9.712, 2.008, 18.741], [8.178, 3.899, 24.513], [1.776, 9.148, 24.094], [7.127, 0.367, 20.507], [0.484, 7.399, 24.461], [10.319, 8.839, 15.87], [4.215, 2.113, 18.995], [3.547, 7.431, 18.868], [5.596, 0.31, 16.504], [0.268, 2.194, 20.406], [0.527, 5.643, 22.505], [7.155, 7.243, 20.203], [1.777, 5.647, 24.093], [7.033, 5.649, 24.094], [4.846, 5.567, 18.759], [4.64, 0.368, 20.935], [2.524, 0.175, 17.554], [9.614, 0.4, 22.988], [3.249, 9.152, 22.708], [2.925, 0.4, 24.523], [3.25, 5.651, 22.707], [0.524, 2.147, 22.506], [8.18, 0.398, 24.516], [4.365, 0.4, 23.0], [1.508, 3.5, 19.546], [5.979, 8.876, 16.993], [0.573, 9.283, 20.36], [6.17, 8.997, 20.405], [4.366, 3.902, 22.997], [10.17, 5.404, 18.424], [3.366, 4.065, 19.06], [9.865, 3.939, 20.939], [0.526, 9.144, 22.506], [8.497, 2.148, 22.7], [1.778, 2.149, 24.093], [2.924, 7.399, 24.522], [0.451, 5.505, 20.166], [9.205, 4.871, 13.262], [6.824, 1.732, 18.421], [4.451, 7.607, 17.038], [0.84, 4.222, 14.591], [2.317, 5.077, 14.092], [5.072, 5.316, 16.281], [2.367, 5.91, 19.556], [0.399, 3.465, 17.162], [2.456, 8.863, 19.867], [9.167, 7.438, 17.829], [5.995, 2.845, 16.012], [5.549, 2.833, 13.092], [3.567, 1.757, 16.015], [7.94, 2.812, 13.067], [1.834, 8.03, 17.535], [3.813, 4.168, 14.309], [8.949, 6.545, 14.804], [10.262, 7.407, 20.637], [2.525, 9.389, 15.158], [1.496, 9.459, 16.501]]}, "run_times": ["melt and quench of 2 cells with the learned potential PET-MAD, 64 runs (164 atoms): 2,013 to 4,847 s each on 4 vCPUs (AMD EPYC, Intel Xeon).", "r²SCAN relaxation, 128 runs (164 atoms): 104 to 1,006 s each on 16 vCPUs (AMD EPYC, Intel Xeon).", "HSE06 single point, 4 runs (164 atoms): 482 to 941 s each on 16 vCPUs (AMD EPYC, Intel Xeon)."]}